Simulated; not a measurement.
{"title": "F₂ breaking its F–F bond, on bare monoclinic HfO₂(-111)", "sort": "an etchant's dissociation", "process": "chemical etching, by neutral molecules or atoms in a vacuum, with no ions, light or solvent", "equation": "the surface + F₂(g) → F (on 1 Hf) + F (on 2 Hf), with the surface's O74–Hf91 and O79–O103 formed, and Hf97–O103 parted", "notation": "A star marks an atom that is bound to the rest of the solid, a dot a dangling bond, and (g) one molecule or atom in the gas.", "surface": "bare monoclinic HfO₂(-111).", "molecules": ["F₂, fluorine"], "series": [{"series": "A molecule breaks one of its bonds on a bare surface (the surface: bare monoclinic HfO₂(-111))", "what_changes": "the etchant", "here": "F₂"}, {"series": "A molecule breaks one of its bonds on a bare surface (the etchant: F₂)", "what_changes": "the surface and its site", "here": "bare monoclinic HfO₂(-111)"}], "method": {"slab": "The slab was cut from the bulk crystal, with 3 trilayers, of which the lowest is held. Its back is bare and relaxed. For this record DFT relaxed all but the 36 held atoms of the slab's 108 (Hf₃₆O₇₂), in a periodic cell of 11.87 by 12.09 Å at 114° (1.31 nm²) that is 25 Å high.", "dft": "Plane-wave PAW DFT in our DFT code, with a cutoff of 570 eV (around which the plane waves fade out), the Γ point alone, Gaussian smearing of 0.01 eV and a dipole correction. Each gas is one molecule in a box, at the same cutoff. Structures were converged on r²SCAN+rVV10's own forces, to 0.03 eV/Å unless a doubt says otherwise, by our optimiser, in which a learned potential only chooses the next point. Each energy is then a single point with a search for lower electronic states, magnetic ones included. The values in HSE06-D3(BJ), rev-vdW-DF2, RPBE and ωB97M-V are such single points on r²SCAN+rVV10's structures, and not those methods' own minima or saddles. RPBE has no dispersion term, so can put a state that dispersion binds, as it does a large adsorbed molecule, far too high. VASP 6.6.1 repeated r²SCAN+rVV10's single points, with its own PAW datasets and a cutoff of 600 eV.", "search": "Paths were searched with the potential PET-MAD (PET-MAD-S 1.6, learned from r²SCAN without spin), with D3(BJ) added. From 15 choices of reacting atoms it relaxed 80 poses with the bonds half made, tried to climb from 16 of them to saddles, and drove the bonds from 10 other starts, and found 10 paths, repeats included. One of the lowest paths was then tried in DFT. A lower path, or another reaction altogether, may exist. Any barrier between the gas and the path's start wasn't searched for in DFT. Beside those counts, a second search from 40 new starts, with another learned potential, offered DFT no further path. The lowest product was sought from poses of the whole gas, and then by 660 relaxations in another learned potential, with the fragments set down at random sites or as in like cases' products. DFT relaxed 5 of the forms that those searches gave. The times that are listed leave out those searches' runs on the potentials.", "zero_point_terms": "They are harmonic, from the vibrations of 12 atoms at and around the reacting bonds, with all the others held.", "warnings": "The optimiser's points go through the program's interface for dynamics, which can warn of a trajectory's energy whenever the search jumps to an unrelated structure. A real change of electronic state at a given structure shows against its single point, and is then listed as a doubt."}, "known_errors": ["This sort of step hasn't been checked against measurements. Where 17 saddles from the same search were set against experiments, mostly for small molecules on silicon and metals, r²SCAN+rVV10's energy from the gas was off by 0.38 eV on average (70% of their mean size), and too low in 16.", "In a random 44 steps with a whole barrier, a harder search from another seed moved that by a mean 0.04 eV (3%), and lowered no highest saddle by over 0.05 eV, but in two it found only a barrier 0.3 or 0.5 eV (5 or 48%) higher. Of eight with a partial or stray path, it lowered one by 1.05 eV (75% of those barriers' mean). Of 11 with no barrier, it gave a saddle in one. ", "Energies are electronic ones, extrapolated to no smearing, with no zero-point, thermal or entropy terms and no spin–orbit coupling. They hold for this slab and coverage, and the slab's size wasn't varied for this case."], "doubts": ["Some of these results are doubtful; see the notes after them."], "reacting_bonds": {"mechanism_searched": "One F–F bond parts. The halves were drawn towards open atoms of the surface, but are free to end anywhere, or to part further.", "site_and_mechanism": "with F drawn to Hf and F to O", "bonds_to_break": ["F109–F110"], "pairs_that_the_search_drew_together": ["Hf97–F109", "O100–F110"]}, "outcome": "No barrier was found along this path. DFT followed it downhill to the reacted state. It starts 0.10 eV below the reactants apart, with the gas's nearest atom 3.3 Å from one of the surface's. The lowest product found with no halogen in an anion's site and no new bond between anions is another form of F (on 1 Hf) + F (on 2 Hf), which leaves two unpaired electrons on the surface's anions.", "values": [{"quantity": "barrier from the path's start to its end", "definition": "No saddle was found, in r²SCAN+rVV10. The other methods didn't test that.", "eV": {"r²SCAN+rVV10": 0.0}}, {"quantity": "reaction energy, with further reactions", "definition": "The energy of the path's end less that of the reactants apart. It's negative where the step releases energy. The product is the minimum in which this path ends, and may not be the lowest. It includes changes that the search didn't ask for (in the path's end, O79–O103 formed).", "eV": {"r²SCAN+rVV10": -3.54, "HSE06-D3(BJ)": -3.25, "rev-vdW-DF2": -3.18, "RPBE": -2.48, "ωB97M-V": -3.43, "r²SCAN+rVV10 in VASP": -3.58}, "agreement": "The slab's 4 methods with dispersion agree on the sign, and span 0.36 eV, or 10% of r²SCAN+rVV10's value. RPBE, without dispersion, has the same sign as r²SCAN+rVV10.", "zero_point_term_to_add_eV": {"r²SCAN+rVV10": 0.04}}, {"quantity": "reaction energy to the lowest product found", "definition": "The energy of the same bond's splitting, to the lowest product of a separate search over sites and conformers, which a learned potential proposed and DFT relaxed. No path to that product was calculated. This case's series take this value. In it F109 is bonded to Hf88 and Hf98; F110 is bonded to Hf90.", "eV": {"r²SCAN+rVV10": -4.52, "HSE06-D3(BJ)": -3.99, "rev-vdW-DF2": -3.84, "RPBE": -3.08, "r²SCAN+rVV10 in VASP": -4.6}, "agreement": "The slab's 3 methods with dispersion agree on the sign, and span 0.68 eV, or 15% of r²SCAN+rVV10's value. RPBE, without dispersion, has the same sign as r²SCAN+rVV10."}], "states": {"about": "All of these are r²SCAN+rVV10's, unless a key names another method. An atom's number is its place in the cell, and a bonded neighbour is any atom within about 1.3 times the sum of the covalent radii, which at a saddle can be a mere contact. Energies count from the surface before the step, with any arriving gas far away. A slab's gap and edges are those of the whole thin slab at its k-points, surface states and underside included, so they aren't the material's own. Where a molecule has no bound empty level, its LUMO is a state of its box. The dipole is the whole cell's, and is positive where its positive end is on top.", "in_order": [{"state": "the surface before the step", "is": "a minimum", "bonded_neighbours_Å": {"Hf97": "O107 1.97, O73 1.99, O94 2.11, O76 2.24, O100 2.26, O103 2.26", "O100": "Hf90 2.11, Hf93 2.23, Hf97 2.26"}, "bader_charges_e": {"Hf97": 2.69, "O100": -1.39}, "gap_eV": {"r²SCAN+rVV10": 4.56, "HSE06-D3(BJ)": 5.67}, "band_edges_from_the_vacuum_eV": {"r²SCAN+rVV10": {"highest_filled": -6.86, "lowest_empty": -2.3}, "HSE06-D3(BJ)": {"highest_filled": -7.54, "lowest_empty": -1.87}}, "dipole_e_Å": 0.0}, {"state": "the arriving gas", "is": "a molecule of F₂", "lengths_Å": {"F109–F110": 1.4}, "bonded_neighbours_Å": {"F109": "F110 1.40", "F110": "F109 1.40"}, "bader_charges_e": {"F109": 0.0, "F110": 0.0}, "homo_lumo_gap_eV": {"r²SCAN+rVV10": 4.73, "HSE06-D3(BJ)": 7.19}}, {"state": "the path's start", "is": "no minimum, but the point from which DFT's free relaxation began, as the potential's search placed it", "energy_eV": -0.1, "lengths_Å": {"F109–F110": 1.4, "Hf97–F109": 3.66, "O100–F110": 3.34}}, {"state": "the path's end", "is": "a minimum", "energy_eV": -3.54, "lengths_Å": {"F109–F110": 3.2, "Hf97–F109": 2.08, "O100–F110": 2.75}, "bonded_neighbours_Å": {"Hf97": "O107 1.96, O73 2.04, O94 2.16, O100 2.17, O76 2.29, F109 2.08", "O100": "Hf93 2.08, Hf90 2.16, Hf97 2.17", "F109": "Hf97 2.08, Hf82 2.45", "F110": "Hf90 1.91"}, "bader_charges_e": {"Hf97": 2.74, "O100": -1.35, "F109": -0.78, "F110": -0.71, "sum over the atoms from the gas": -1.5}, "gap_eV": {"r²SCAN+rVV10": 3.94, "HSE06-D3(BJ)": 5.32}, "dipole_e_Å": -0.43, "other_bonds_since_the_reactants": "O74–Hf91, O79–O103, Hf82–F109 and Hf90–F110 formed, and Hf97–O103 parted"}]}, "structures": {"about": "Positions in Å of the reacting groups and the atoms that hold them, with the vacuum along +z. The minima and saddles are r²SCAN+rVV10's. The slab is periodic in its plane, so two bonded atoms may be printed a cell apart.", "the path's start": "O73 0.39 10.06 12.29; O76 -2.39 10.92 12.62; Hf82 -3.54 12.81 13.35; Hf90 -3.60 9.36 13.33; Hf93 -1.15 6.89 13.62; O94 0.74 12.50 13.83; Hf97 -0.53 10.82 13.88; O100 -1.74 8.95 14.22; O103 -1.68 12.71 14.33; O107 0.99 9.96 14.78; F109 -1.17 10.21 17.42; F110 -1.94 9.05 17.56", "the path's end": "O73 0.42 10.00 12.29; O76 -2.43 10.91 12.65; Hf82 -3.67 12.66 13.39; Hf90 -3.59 9.30 13.56; Hf93 -1.14 6.87 13.62; O94 0.55 12.64 13.73; Hf97 -0.52 10.77 13.92; O100 -1.53 8.86 14.08; O103 -1.94 13.82 13.78; O107 1.09 10.05 14.77; F109 -2.08 11.66 14.97; F110 -3.92 9.09 15.43"}, "notes_on_the_results": {"doubts": ["The program warned of the electronic state or energy of the lowest product (changed order).", "By the path's end, O79–O103 formed too. The search didn't ask for that, and the energies include it."]}, "run_times": ["search for the step's paths with the learned potential PET-MAD and D3(BJ) (110 atoms): 917 s on 16 vCPUs (AMD EPYC).", "starts for a second search with the learned potential PET-MAD and D3(BJ) (110 atoms): 463 s on 8 vCPUs (AMD EPYC).", "searches for saddles and their ends with a learned potential, and not DFT (110 atoms): 136 s on one shared H100.", "r²SCAN+rVV10 relaxation in our DFT code, with the learned potential PET-MAD choosing the steps, 11 runs (108 to 110 atoms): 39 to 1,063 s each on 16 vCPUs (AMD EPYC, AMD EPYC 9755, Intel Xeon 6975P-C).", "r²SCAN+rVV10 single point in our DFT code, with a search for lower electronic states, 13 runs (108 to 110 atoms): 88 to 1,216 s each on 16 vCPUs (AMD EPYC, AMD EPYC 9755, Intel Xeon 6975P-C).", "r²SCAN+rVV10 relaxation of a molecule in our DFT code, with the learned potential PET-MAD choosing the steps (2 atoms): 16 s on 8 vCPUs (AMD EPYC).", "r²SCAN+rVV10 single point of a molecule in our DFT code, with a search for lower electronic states (2 atoms): 18 s on 8 vCPUs (AMD EPYC).", "r²SCAN+rVV10 search for saddles and their ends in our DFT code, with the learned potential PET-MAD choosing the steps (110 atoms): 585 s on 16 vCPUs (AMD EPYC).", "rev-vdW-DF2 single point in our DFT code, with a search for lower electronic states, 3 runs (108 to 110 atoms): 48 to 155 s each on 16 vCPUs (AMD EPYC, Intel Xeon 6975P-C).", "RPBE single point in our DFT code, with a search for lower electronic states, 3 runs (108 to 110 atoms): 56 to 154 s each on 16 vCPUs (AMD EPYC, Intel Xeon, Intel Xeon 6975P-C).", "HSE06-D3(BJ) single point in our DFT code, with a search for lower electronic states, 2 runs (108 to 110 atoms): 23 to 24 s each on one H100.", "rev-vdW-DF2 single point of a molecule in our DFT code, with a search for lower electronic states (2 atoms): 8 s on 8 vCPUs (AMD EPYC).", "RPBE single point of a molecule in our DFT code, with a search for lower electronic states (2 atoms): 5 s on 8 vCPUs (AMD EPYC).", "HSE06-D3(BJ) single point of a molecule in our DFT code, with a search for lower electronic states (2 atoms): 14 s on 8 vCPUs (AMD EPYC).", "ωB97M-V single point of a molecule in our DFT code, with a search for lower electronic states (2 atoms): 33 s on 8 vCPUs (AMD EPYC).", "ωB97M-V single point in our DFT code, with a search for lower electronic states, 2 runs (108 to 110 atoms): 41 to 52 s each on one H200.", "HSE06-D3(BJ) single point in our DFT code, with a search for lower electronic states (110 atoms): 24 s on one H200.", "r²SCAN+rVV10 force constants by finite differences in our DFT code, 2 runs (108 to 110 atoms): 1,085 to 1,434 s each on 16 vCPUs (AMD EPYC 9755).", "r²SCAN+rVV10 force constants by finite differences in our DFT code (2 atoms): 20 s on 8 vCPUs (AMD EPYC)."]}